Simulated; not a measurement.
{"material": "PtSi on AlGaAs₂(110)", "family": "semiconductors under one contact", "design": {"semiconductor": "AlGaAs2", "face": "(110)", "contact": "PtSi"}, "name": "PtSi on AlGaAs₂(110)", "semiconductor": "AlGaAs2", "semiconductor_face": "(110)", "contact": "PtSi", "contact_structure": "MnP type", "contact_space_group": "Pnma", "spin": "none, so any magnetic order is left out", "terminating_element": null, "segregated_element": null, "method": "Periodic cells of alternating semiconductor and contact, each with two interfaces and its own orientation of the contact, which takes the strain. The learned potential PET-MAD chose each cell's endings and arrangement. Our DFT code then relaxed all but the semiconductor's middle in r²SCAN (PAW, 480 eV). A barrier joins r²SCAN's Fermi level to the bulk's HSE06 band edges through the electrostatic potential in that middle, with spin–orbit coupling in the valence edge. It and the interface energy are means of the cell's two interfaces. The interface energy is against the bulk semiconductor and the strained contact, whose strain energy is the learned potential's, at the chemical potentials given, which are in the middle of any range that is left free, and against the pure element for any added atoms. That with no reservoir has each cell at the potentials that favour it least, of those that the two crystals allow with the difference between the two mixed elements held as given. A relaxation has settled once its forces are under 0.12 eV/Å and the next step promises under 0.03 eV, or once they are under 0.35 eV/Å and two steps have gained under 0.03 eV.", "check_against_measurements": {"summary": "The calculated electron barriers were compared with 84 published values, for cleanly laid metals and a few silicides on 16 semiconductors, and their difference between two semiconductors under one contact was 0.42 eV off (root mean square), or 0.38 eV without two partly finished cases. Diamond, SiC, GaN and ZnO were then set aside, as their barriers had been 0.6 to 1.2 eV off in separate checks of changing the contact, and on the other eleven it was 0.30 eV off, against 0.58 eV for predicting none, with barriers that were 0.16 eV too low on average, and nearly 0.4 eV on ZnS, ZnTe and CdTe. The difference between two contacts on one III–V crystal was worse than predicting none, and so was that between two nitrides or other such compounds on Si or Ge. On Ge, counting a later comparison, six of the seven contacts that were calculated under 0.35 eV measure 0.49 to 0.60. The ordered alloys, InAs, GaSb, AlSb, AlP, BP, BAs, BeTe, CdSe, the polar faces of CdS, compound contacts on any of these but Si and Ge, hole barriers, interface energies and the effect of changing the face are unchecked.", "properties": {"electron barrier": {"bar": "missed, with an error in a change of 0.42 eV, against a bar of 0.40 and 1.50 for predicting no change, once two partly finished cases are counted", "least_change_taken_as_resolved": "0.45 eV"}}, "failed": {"a barrier's change between two contacts on one III–V crystal": "an error in a change of 0.22 eV, against a bar of 0.40 and 0.17 for predicting no change", "a barrier's change between two nitrides or other such compounds on Si or Ge": "an error in a change of 0.36 eV, against a bar of 0.40 and 0.26 for predicting no change"}}, "notes": ["arsenic's chemical potential is against its layers as r²SCAN relaxed them, which lie much further apart than in grey arsenic", "every interface is clean and at 0 K; the search lets the outer 3 to 4 Å of each crystal mix, which for a reactive metal can take up most or all of the contact, as that may be only 11 Å thick", "the search is short and can miss the lowest arrangement, and the barriers have no image lowering or band bending", "the k-mesh is shifted to leave out the zone's centre, so states at a band's very edge aren't sampled; a negative barrier means that the Fermi level lies in the band, and its size is rough", "VASP supplied the band edges' small steps from the k-mesh to the true extrema, and the spin–orbit shift", "the two mixed elements' chemical potentials differ as the energies of formation of AlAs and GaAs do, or as nearly as the contact allows", "AlGaAs₂ is an ordered crystal, which stands for the alloy with equal parts", "a parent compound's calculated gap is 0.2 to 0.4 eV too narrow, so this crystal's is probably narrower than the real alloy's"], "electron_barrier_eV": 0.98, "hole_barrier_eV": 0.76, "hse06_band_gap_eV": 1.74, "interface_energy_J_per_m2": 0.81, "interface_energy_with_no_reservoir_J_per_m2": 1.3, "values_are": "means over the cells", "cells_without_a_result": 0, "barrier_standard_error_eV": 0.08, "barrier_standard_error_is": "from the 0.14 eV by which such a contact's cells usually scatter", "chemical_potentials_against_the_elements_eV": {"Al": -0.79, "Ga": -0.45, "As": -0.45, "Pt": -0.69, "Si": -0.69}, "cells": [{"contact_face": "(111)", "contact_strains_percent": [4.7, -2.5], "area_angstrom2": 45.5, "formula": "Al14As26Ga12Pt21Si16", "electron_barrier_eV": 1.02, "hole_barrier_eV": 0.72, "interface_energy_J_per_m2": 0.78, "rough_electron_barriers_at_the_semiconductors_upper_and_lower_faces_from_the_field_in_its_middle_eV": [1.1, 0.94], "k_mesh": [4, 4, 1], "largest_force_eV_per_angstrom": 0.044, "relaxation_settled": true, "thickest_mixed_layer_angstrom": 0.0, "contact_atoms": 37, "contact_atoms_over_3.6_angstrom_from_the_semiconductors": 20, "structure_from_the_learned_potential": {"lattice_angstrom": [[4.015, 5.667, 0.0], [-4.015, 5.667, 0.0], [0.323, -4.531, 38.524]], "species": ["Pt", "Pt", "Si", "Pt", "Pt", "Si", "Si", "Si", "Pt", "Pt", "Pt", "Pt", "Al", "Al", "As", "As", "As", "As", "Ga", "Ga", "Al", "Al", "As", "As", "Ga", "As", "Ga", "As", "Al", "Al", "As", "As", "Ga", "As", "Ga", "As", "Al", "Al", "As", "As", "Ga", "As", "Ga", "As", "Al", "Al", "As", "As", "Ga", "As", "Ga", "As", "As", "As", "Al", "Al", "Ga", "Ga", "As", "As", "As", "Al", "As", "Pt", "Al", "Pt", "Pt", "Si", "Pt", "Si", "Si", "Pt", "Si", "Pt", "Pt", "Si", "Pt", "Pt", "Si", "Si", "Si", "Pt", "Pt", "Si", "Pt", "Pt", "Si", "Si", "Si"], "cartesian_positions_angstrom": [[1.683, 6.899, -16.804], [-0.76, 3.75, -16.462], [-2.548, 5.42, -15.875], [-2.421, 7.8, -15.683], [-0.767, 10.174, -15.54], [0.895, 5.056, -15.363], [0.04, 7.843, -15.208], [-0.95, 1.905, -14.949], [1.57, 9.234, -13.981], [-0.889, 6.019, -13.936], [-3.734, 6.255, -13.5], [1.806, 4.661, -13.155], [-2.107, 7.889, -12.525], [-1.264, 2.121, -12.283], [-0.043, 9.849, -12.08], [-0.296, 4.43, -12.026], [-2.061, 7.185, -10.081], [2.017, 7.019, -10.071], [-0.094, 5.744, -9.963], [0.051, 11.285, -9.963], [2.031, 8.468, -8.059], [-2.017, 8.516, -8.031], [-0.012, 4.251, -8.022], [0.024, 9.86, -7.99], [4.015, 5.667, -6.022], [-2.007, 7.089, -6.022], [0.0, 5.667, -6.022], [2.007, 7.089, -6.022], [2.007, 2.833, -4.015], [2.007, 8.5, -4.015], [0.0, 9.911, -4.015], [0.0, 4.245, -4.015], [4.015, 5.667, -2.007], [-2.007, 7.089, -2.007], [0.0, 5.667, -2.007], [2.007, 7.089, -2.007], [-2.007, 8.5, 0.0], [2.007, 8.5, 0.0], [0.0, 9.911, 0.0], [0.0, 4.245, 0.0], [4.015, 5.667, 2.007], [-2.007, 7.089, 2.007], [0.0, 5.667, 2.007], [2.007, 7.089, 2.007], [-2.007, 8.5, 4.015], [2.007, 8.5, 4.015], [0.0, 9.911, 4.015], [0.0, 4.245, 4.015], [4.015, 5.667, 6.022], [-2.007, 7.089, 6.022], [0.0, 5.667, 6.022], [2.007, 7.089, 6.022], [-0.003, 9.909, 8.013], [0.006, 4.215, 8.04], [1.994, 8.522, 7.994], [-1.991, 8.484, 8.058], [-0.049, 5.643, 10.026], [-0.05, 11.315, 10.012], [1.964, 7.096, 9.958], [-2.04, 7.092, 10.126], [-0.001, 10.144, 12.17], [2.198, 8.092, 12.162], [0.922, 4.624, 12.231], [-1.515, 4.829, 12.406], [-1.729, 8.116, 12.393], [2.429, 6.067, 13.652], [0.019, 2.78, 13.972], [-1.829, 4.763, 14.668], [-1.536, 7.191, 14.747], [0.813, 7.158, 15.0], [1.502, 4.277, 15.115], [-0.098, 9.707, 15.274], [0.143, 0.832, 15.342], [-1.743, 2.987, 16.35], [-0.19, 5.384, 16.612], [-1.936, 7.237, 17.247], [2.196, 3.997, 17.543], [-0.265, 0.856, 17.721], [0.59, 9.687, 17.738], [1.34, 6.825, 17.762], [-0.079, 3.358, 18.105], [-1.9, 5.501, 18.997], [-0.292, 7.91, 19.326], [1.92, 4.074, 19.98], [2.149, 6.483, 20.12], [-0.42, 3.337, 20.446], [-3.502, 6.552, 20.431], [1.185, 9.346, 20.538], [-0.162, 5.855, 20.697]]}, "structure_relaxed_in_r2scan": {"lattice_angstrom": [[4.015, 5.667, 0.0], [-4.015, 5.667, 0.0], [0.366, -4.454, 38.521]], "species": ["Pt", "Pt", "Si", "Pt", "Pt", "Si", "Si", "Si", "Pt", "Pt", "Pt", "Pt", "Al", "Al", "As", "As", "As", "As", "Ga", "Ga", "Al", "Al", "As", "As", "Ga", "As", "Ga", "As", "Al", "Al", "As", "As", "Ga", "As", "Ga", "As", "Al", "Al", "As", "As", "Ga", "As", "Ga", "As", "Al", "Al", "As", "As", "Ga", "As", "Ga", "As", "As", "As", "Al", "Al", "Ga", "Ga", "As", "As", "As", "Al", "As", "Pt", "Al", "Pt", "Pt", "Si", "Pt", "Si", "Si", "Pt", "Si", "Pt", "Pt", "Si", "Pt", "Pt", "Si", "Si", "Si", "Pt", "Pt", "Si", "Pt", "Pt", "Si", "Si", "Si"], "cartesian_positions_angstrom": [[1.616, 6.863, -16.778], [-0.794, 3.687, -16.455], [-2.566, 5.36, -15.842], [-2.417, 7.713, -15.688], [-0.8, 10.18, -15.516], [0.861, 5.0, -15.334], [-0.015, 7.823, -15.202], [-0.996, 1.857, -14.941], [1.53, 9.227, -14.011], [-0.878, 5.998, -13.855], [-3.728, 6.266, -13.483], [1.796, 4.673, -13.136], [-2.155, 7.926, -12.496], [-1.259, 2.155, -12.294], [-0.035, 9.842, -12.101], [-0.288, 4.433, -11.98], [-2.043, 7.196, -10.064], [2.042, 7.031, -10.067], [-0.065, 5.768, -9.944], [0.073, 11.306, -9.957], [2.045, 8.472, -8.057], [-2.018, 8.523, -8.024], [-0.005, 4.267, -8.015], [0.032, 9.866, -7.998], [4.015, 5.667, -6.022], [-2.007, 7.089, -6.022], [0.0, 5.667, -6.022], [2.007, 7.089, -6.022], [2.007, 2.833, -4.015], [2.007, 8.5, -4.015], [0.0, 9.911, -4.015], [0.0, 4.245, -4.015], [4.015, 5.667, -2.007], [-2.007, 7.089, -2.007], [0.0, 5.667, -2.007], [2.007, 7.089, -2.007], [-2.007, 8.5, 0.0], [2.007, 8.5, 0.0], [0.0, 9.911, 0.0], [0.0, 4.245, 0.0], [4.015, 5.667, 2.007], [-2.007, 7.089, 2.007], [0.0, 5.667, 2.007], [2.007, 7.089, 2.007], [-2.007, 8.5, 4.015], [2.007, 8.5, 4.015], [0.0, 9.911, 4.015], [0.0, 4.245, 4.015], [4.015, 5.667, 6.022], [-2.007, 7.089, 6.022], [0.0, 5.667, 6.022], [2.007, 7.089, 6.022], [-0.01, 9.917, 8.001], [0.013, 4.241, 8.028], [2.004, 8.549, 7.978], [-1.999, 8.482, 8.067], [-0.048, 5.671, 10.019], [-0.045, 11.32, 9.998], [1.971, 7.111, 9.923], [-2.046, 7.102, 10.124], [0.013, 10.109, 12.119], [2.258, 7.962, 12.176], [0.872, 4.627, 12.184], [-1.539, 4.66, 12.48], [-1.715, 8.17, 12.393], [2.438, 6.002, 13.649], [0.075, 2.754, 14.01], [-1.844, 4.778, 14.728], [-1.511, 7.203, 14.786], [0.815, 7.11, 14.979], [1.526, 4.246, 15.128], [-0.09, 9.707, 15.324], [0.158, 0.797, 15.323], [-1.775, 2.926, 16.354], [-0.193, 5.327, 16.612], [-1.942, 7.231, 17.28], [2.213, 3.973, 17.584], [-0.279, 0.851, 17.71], [0.593, 9.672, 17.763], [1.328, 6.768, 17.776], [-0.078, 3.317, 18.062], [-1.926, 5.495, 19.003], [-0.286, 7.881, 19.342], [1.92, 4.085, 20.008], [2.139, 6.481, 20.125], [-0.44, 3.321, 20.385], [-3.501, 6.572, 20.459], [1.184, 9.327, 20.557], [-0.16, 5.805, 20.704]]}}, {"contact_face": "(010)", "contact_strains_percent": [1.3, 0.9], "area_angstrom2": 68.3, "formula": "Al22As42Ga23Pt31Si28", "electron_barrier_eV": 0.9, "hole_barrier_eV": 0.84, "interface_energy_J_per_m2": 0.87, "rough_electron_barriers_at_the_semiconductors_upper_and_lower_faces_from_the_field_in_its_middle_eV": [0.85, 0.96], "k_mesh": [6, 2, 1], "largest_force_eV_per_angstrom": 0.07, "relaxation_settled": true, "thickest_mixed_layer_angstrom": 0.1, "contact_atoms": 59, "contact_atoms_over_3.6_angstrom_from_the_semiconductors": 34, "structure_from_the_learned_potential": {"lattice_angstrom": [[0.0, 5.667, 0.0], [-12.044, 0.0, 0.0], [-3.215, -1.452, 42.61]], "species": ["Pt", "Pt", "Pt", "Si", "Si", "Si", "Si", "Pt", "Pt", "Pt", "Pt", "Si", "Si", "Pt", "Al", "Al", "As", "Al", "As", "Al", "As", "As", "As", "Ga", "As", "Ga", "Ga", "Al", "Al", "Al", "As", "As", "As", "Ga", "As", "Ga", "As", "Ga", "As", "Al", "Al", "Al", "As", "As", "As", "Ga", "As", "Ga", "As", "Ga", "As", "Al", "Al", "Al", "As", "As", "As", "Ga", "As", "Ga", "As", "Ga", "As", "Al", "Al", "Al", "As", "As", "As", "Ga", "As", "Ga", "As", "Ga", "As", "As", "As", "As", "Al", "Al", "Al", "Ga", "Ga", "Ga", "As", "As", "As", "Al", "As", "As", "As", "Al", "Al", "Ga", "As", "As", "As", "Ga", "Ga", "Si", "Ga", "Pt", "Si", "Pt", "Ga", "Pt", "Si", "Pt", "Si", "Si", "Si", "Pt", "Pt", "Pt", "Pt", "Pt", "Si", "Si", "Si", "Si", "Pt", "Pt", "Si", "Si", "Pt", "Pt", "Pt", "Pt", "Si", "Si", "Pt", "Pt", "Si", "Si", "Si", "Si", "Pt", "Pt", "Si", "Si", "Pt", "Pt", "Pt", "Pt", "Si", "Si"], "cartesian_positions_angstrom": [[-8.178, 4.212, -15.945], [-7.552, 1.324, -15.885], [-1.477, 1.45, -15.893], [-3.706, 0.412, -15.805], [-5.984, 3.206, -15.784], [-9.749, 0.371, -15.753], [-11.819, 3.334, -15.759], [-2.066, 4.256, -15.756], [-11.059, 1.603, -14.327], [-5.261, 1.492, -14.259], [-4.516, 4.355, -14.304], [-2.958, 2.407, -14.134], [-6.795, 5.293, -14.111], [-10.44, 4.4, -14.063], [-0.674, 5.472, -14.022], [-10.106, 2.595, -12.297], [-7.994, 4.221, -12.249], [-5.919, 2.683, -12.169], [-0.089, 4.227, -11.945], [-2.094, 2.781, -11.882], [-4.051, 4.23, -11.802], [-9.98, 1.416, -10.124], [-6.088, 1.423, -10.055], [-8.007, 5.586, -10.134], [-1.985, 1.378, -9.93], [-12.002, 5.69, -9.98], [-4.062, 5.752, -9.953], [-10.01, 2.808, -8.059], [-6.052, 2.828, -8.038], [-2.003, 2.868, -7.997], [-8.041, 4.246, -8.06], [-12.007, 4.229, -8.016], [-4.037, 4.236, -8.016], [-8.029, 0.0, -6.022], [-10.037, 1.422, -6.022], [-4.015, 0.0, -6.022], [-6.022, 1.422, -6.022], [0.0, 0.0, -6.022], [-2.007, 1.422, -6.022], [-10.037, 2.833, -4.015], [-6.022, 2.833, -4.015], [-2.007, 2.833, -4.015], [-8.029, 4.245, -4.015], [-4.015, 4.245, -4.015], [0.0, 4.245, -4.015], [-8.029, 0.0, -2.007], [-10.037, 1.422, -2.007], [-4.015, 0.0, -2.007], [-6.022, 1.422, -2.007], [0.0, 0.0, -2.007], [-2.007, 1.422, -2.007], [-10.037, 2.833, 0.0], [-6.022, 2.833, 0.0], [-2.007, 2.833, 0.0], [-8.029, 4.245, 0.0], [-4.015, 4.245, 0.0], [0.0, 4.245, 0.0], [-8.029, 0.0, 2.007], [-10.037, 1.422, 2.007], [-4.015, 0.0, 2.007], [-6.022, 1.422, 2.007], [0.0, 0.0, 2.007], [-2.007, 1.422, 2.007], [-10.037, 2.833, 4.015], [-6.022, 2.833, 4.015], [-2.007, 2.833, 4.015], [-8.029, 4.245, 4.015], [-4.015, 4.245, 4.015], [0.0, 4.245, 4.015], [-8.029, 0.0, 6.022], [-10.037, 1.422, 6.022], [-4.015, 0.0, 6.022], [-6.022, 1.422, 6.022], [0.0, 0.0, 6.022], [-2.007, 1.422, 6.022], [-4.007, 4.236, 8.028], [-8.043, 4.238, 8.03], [-0.004, 4.248, 8.048], [-6.026, 2.84, 8.012], [-10.047, 2.831, 8.031], [-2.003, 2.824, 8.038], [-4.005, 5.668, 10.024], [-8.053, 5.665, 10.028], [-12.042, 5.66, 10.064], [-6.03, 1.387, 9.981], [-10.049, 1.433, 10.067], [-1.999, 1.426, 10.073], [-6.042, 2.834, 11.925], [-4.047, 4.22, 12.01], [-8.017, 4.239, 12.036], [-12.046, 4.24, 12.105], [-10.021, 2.848, 12.075], [-2.031, 2.865, 12.069], [-4.206, 5.686, 13.947], [-6.044, 1.619, 13.999], [-9.893, 1.266, 14.033], [-2.103, 1.395, 14.04], [-7.811, 5.555, 14.107], [-0.116, 5.621, 14.125], [-6.93, 4.588, 16.189], [-0.753, 4.228, 16.214], [-5.274, 2.691, 16.209], [-3.051, 1.676, 16.224], [-10.727, 5.643, 16.288], [-9.494, 2.166, 16.272], [-4.644, 5.49, 16.467], [-10.083, 3.952, 17.831], [-7.659, 2.884, 17.886], [-6.142, 1.044, 17.845], [-0.004, 0.962, 17.952], [-3.95, 3.726, 17.928], [-1.676, 2.732, 17.943], [-2.268, 5.593, 17.966], [-8.404, 5.7, 18.026], [-4.741, 5.642, 19.598], [-10.689, 5.695, 19.851], [-3.062, 1.756, 19.713], [-9.052, 1.846, 19.675], [-0.934, 4.638, 19.7], [-7.021, 4.613, 19.682], [-5.364, 2.816, 19.779], [-11.362, 2.848, 19.587], [-6.053, 0.955, 21.439], [-0.06, 0.993, 21.511], [-2.364, 5.61, 21.457], [-8.345, 5.609, 21.504], [-1.674, 2.786, 21.47], [-7.697, 2.776, 21.5], [-3.987, 3.817, 21.488], [-10.004, 3.797, 21.442], [-4.677, 5.66, 23.22], [-10.702, 5.673, 23.266], [-3.062, 1.782, 23.236], [-9.068, 1.802, 23.268], [-0.985, 4.649, 23.26], [-6.986, 4.625, 23.261], [-5.366, 2.832, 23.286], [-11.376, 2.844, 23.217], [-6.056, 1.004, 24.992], [-0.05, 0.955, 25.044], [-2.334, 5.609, 25.07], [-8.329, 5.614, 25.025], [-1.679, 2.777, 24.953], [-7.736, 2.774, 25.072], [-3.971, 3.801, 25.048], [-10.023, 3.84, 25.004]]}, "structure_relaxed_in_r2scan": {"lattice_angstrom": [[0.0, 5.667, 0.0], [-12.044, 0.0, 0.0], [-3.225, -1.451, 42.599]], "species": ["Pt", "Pt", "Pt", "Si", "Si", "Si", "Si", "Pt", "Pt", "Pt", "Pt", "Si", "Si", "Pt", "Al", "Al", "As", "Al", "As", "Al", "As", "As", "As", "Ga", "As", "Ga", "Ga", "Al", "Al", "Al", "As", "As", "As", "Ga", "As", "Ga", "As", "Ga", "As", "Al", "Al", "Al", "As", "As", "As", "Ga", "As", "Ga", "As", "Ga", "As", "Al", "Al", "Al", "As", "As", "As", "Ga", "As", "Ga", "As", "Ga", "As", "Al", "Al", "Al", "As", "As", "As", "Ga", "As", "Ga", "As", "Ga", "As", "As", "As", "As", "Al", "Al", "Al", "Ga", "Ga", "Ga", "As", "As", "As", "Al", "As", "As", "As", "Al", "Al", "Ga", "As", "As", "As", "Ga", "Ga", "Si", "Ga", "Pt", "Si", "Pt", "Ga", "Pt", "Si", "Pt", "Si", "Si", "Si", "Pt", "Pt", "Pt", "Pt", "Pt", "Si", "Si", "Si", "Si", "Pt", "Pt", "Si", "Si", "Pt", "Pt", "Pt", "Pt", "Si", "Si", "Pt", "Pt", "Si", "Si", "Si", "Si", "Pt", "Pt", "Si", "Si", "Pt", "Pt", "Pt", "Pt", "Si", "Si"], "cartesian_positions_angstrom": [[-8.156, 4.192, -15.953], [-7.576, 1.311, -15.861], [-1.493, 1.439, -15.834], [-3.712, 0.383, -15.778], [-5.964, 3.172, -15.8], [-9.763, 0.354, -15.775], [-11.811, 3.327, -15.778], [-2.05, 4.237, -15.78], [-11.022, 1.621, -14.32], [-5.255, 1.481, -14.235], [-4.55, 4.329, -14.276], [-2.954, 2.404, -14.108], [-6.806, 5.273, -14.121], [-10.472, 4.416, -14.094], [-0.673, 5.481, -14.014], [-10.05, 2.625, -12.302], [-7.977, 4.218, -12.241], [-5.916, 2.696, -12.146], [-0.106, 4.228, -11.938], [-2.098, 2.796, -11.866], [-4.05, 4.225, -11.752], [-9.988, 1.43, -10.132], [-6.085, 1.424, -10.039], [-8.012, 5.599, -10.136], [-1.983, 1.376, -9.926], [-11.999, 5.692, -9.982], [-4.061, 5.761, -9.926], [-10.013, 2.809, -8.06], [-6.056, 2.838, -8.036], [-1.996, 2.867, -8.004], [-8.046, 4.257, -8.059], [-12.006, 4.238, -8.014], [-4.033, 4.235, -8.004], [-8.029, 0.0, -6.022], [-10.037, 1.422, -6.022], [-4.015, 0.0, -6.022], [-6.022, 1.422, -6.022], [0.0, 0.0, -6.022], [-2.007, 1.422, -6.022], [-10.037, 2.833, -4.015], [-6.022, 2.833, -4.015], [-2.007, 2.833, -4.015], [-8.029, 4.245, -4.015], [-4.015, 4.245, -4.015], [0.0, 4.245, -4.015], [-8.029, 0.0, -2.007], [-10.037, 1.422, -2.007], [-4.015, 0.0, -2.007], [-6.022, 1.422, -2.007], [0.0, 0.0, -2.007], [-2.007, 1.422, -2.007], [-10.037, 2.833, 0.0], [-6.022, 2.833, 0.0], [-2.007, 2.833, 0.0], [-8.029, 4.245, 0.0], [-4.015, 4.245, 0.0], [0.0, 4.245, 0.0], [-8.029, 0.0, 2.007], [-10.037, 1.422, 2.007], [-4.015, 0.0, 2.007], [-6.022, 1.422, 2.007], [0.0, 0.0, 2.007], [-2.007, 1.422, 2.007], [-10.037, 2.833, 4.015], [-6.022, 2.833, 4.015], [-2.007, 2.833, 4.015], [-8.029, 4.245, 4.015], [-4.015, 4.245, 4.015], [0.0, 4.245, 4.015], [-8.029, 0.0, 6.022], [-10.037, 1.422, 6.022], [-4.015, 0.0, 6.022], [-6.022, 1.422, 6.022], [0.0, 0.0, 6.022], [-2.007, 1.422, 6.022], [-4.005, 4.245, 8.026], [-8.043, 4.248, 8.026], [-0.003, 4.26, 8.046], [-6.025, 2.846, 8.011], [-10.048, 2.838, 8.031], [-2.0, 2.829, 8.04], [-4.001, 5.681, 10.022], [-8.055, 5.679, 10.023], [-12.037, 5.67, 10.067], [-6.029, 1.392, 9.97], [-10.05, 1.447, 10.064], [-1.992, 1.435, 10.074], [-6.045, 2.838, 11.919], [-4.043, 4.224, 11.991], [-8.008, 4.265, 12.02], [-12.03, 4.259, 12.115], [-10.005, 2.866, 12.074], [-2.021, 2.88, 12.075], [-4.208, 5.664, 13.94], [-6.029, 1.62, 13.978], [-9.825, 1.288, 14.02], [-2.103, 1.377, 14.014], [-7.771, 5.551, 14.11], [-0.043, 5.719, 14.095], [-6.927, 4.542, 16.194], [-0.764, 4.179, 16.228], [-5.245, 2.657, 16.236], [-3.052, 1.651, 16.199], [-10.782, 5.611, 16.278], [-9.532, 2.13, 16.3], [-4.654, 5.472, 16.448], [-10.075, 3.931, 17.853], [-7.674, 2.854, 17.888], [-6.149, 1.017, 17.835], [-0.019, 0.976, 17.952], [-3.977, 3.729, 17.945], [-1.719, 2.693, 17.932], [-2.268, 5.568, 17.951], [-8.402, 5.671, 18.013], [-4.747, 5.657, 19.596], [-10.706, 5.682, 19.826], [-3.074, 1.762, 19.731], [-9.044, 1.821, 19.68], [-0.942, 4.629, 19.699], [-7.03, 4.61, 19.678], [-5.369, 2.832, 19.786], [-11.368, 2.834, 19.61], [-6.056, 0.959, 21.441], [-0.053, 1.001, 21.504], [-2.364, 5.606, 21.449], [-8.357, 5.611, 21.474], [-1.681, 2.776, 21.494], [-7.715, 2.776, 21.509], [-3.996, 3.834, 21.479], [-10.01, 3.806, 21.442], [-4.686, 5.665, 23.227], [-10.723, 5.68, 23.257], [-3.067, 1.776, 23.241], [-9.079, 1.788, 23.268], [-1.01, 4.653, 23.259], [-7.009, 4.624, 23.26], [-5.371, 2.837, 23.246], [-11.382, 2.86, 23.206], [-6.053, 0.991, 24.997], [-0.069, 0.94, 25.037], [-2.363, 5.611, 25.073], [-8.341, 5.594, 25.049], [-1.677, 2.779, 24.952], [-7.74, 2.745, 25.058], [-3.99, 3.809, 25.014], [-10.033, 3.855, 24.991]]}}, {"contact_face": "(101)", "contact_strains_percent": [4.6, -1.8], "area_angstrom2": 91.0, "formula": "Al29As52Ga24Pt48Si41", "electron_barrier_eV": 1.02, "hole_barrier_eV": 0.72, "interface_energy_J_per_m2": 0.79, "k_mesh": [4, 2, 1], "largest_force_eV_per_angstrom": 0.068, "relaxation_settled": true, "thickest_mixed_layer_angstrom": 0.0, "contact_atoms": 89, "contact_atoms_over_3.6_angstrom_from_the_semiconductors": 61, "structure_from_the_learned_potential": {"lattice_angstrom": [[8.029, 0.0, 0.0], [0.0, 11.333, 0.0], [-0.615, -2.611, 41.373]], "species": ["Si", "Si", "Si", "Pt", "Si", "Si", "Pt", "Pt", "Pt", "Pt", "Pt", "Pt", "Si", "Pt", "Pt", "Pt", "Pt", "Pt", "Si", "Si", "Si", "Al", "Al", "Al", "Al", "Al", "As", "As", "As", "As", "As", "As", "As", "As", "Ga", "Ga", "Ga", "Ga", "Al", "Al", "Al", "Al", "As", "As", "As", "As", "Ga", "As", "Ga", "As", "Ga", "As", "Ga", "As", "Al", "Al", "Al", "Al", "As", "As", "As", "As", "Ga", "As", "Ga", "As", "Ga", "As", "Ga", "As", "Al", "Al", "Al", "Al", "As", "As", "As", "As", "Ga", "As", "Ga", "As", "Ga", "As", "Ga", "As", "Al", "Al", "Al", "Al", "As", "As", "As", "As", "Ga", "As", "Ga", "As", "Ga", "As", "Ga", "As", "As", "As", "As", "As", "Al", "Al", "Al", "Al", "Ga", "Ga", "Ga", "Ga", "As", "As", "As", "As", "As", "As", "As", "As", "Al", "Al", "Al", "Al", "Pt", "Pt", "Si", "Pt", "Pt", "Pt", "Si", "Pt", "Si", "Si", "Pt", "Pt", "Pt", "Pt", "Pt", "Pt", "Si", "Si", "Si", "Si", "Si", "Si", "Si", "Si", "Si", "Si", "Pt", "Pt", "Pt", "Pt", "Pt", "Pt", "Pt", "Pt", "Pt", "Pt", "Pt", "Pt", "Si", "Si", "Si", "Si", "Si", "Si", "Si", "Si", "Si", "Si", "Si", "Si", "Pt", "Pt", "Pt", "Pt", "Pt", "Pt", "Pt", "Pt", "Pt", "Pt", "Pt", "Pt", "Si", "Si", "Si", "Si", "Si", "Si"], "cartesian_positions_angstrom": [[3.134, 5.618, -16.549], [3.133, 1.82, -16.516], [3.165, 9.339, -16.469], [5.511, 1.758, -15.777], [7.936, 9.202, -15.714], [7.976, 1.714, -15.715], [5.451, 5.534, -15.773], [1.488, 7.372, -15.627], [1.473, 11.031, -15.692], [1.502, 3.486, -15.603], [5.545, 9.395, -15.595], [6.991, 3.651, -14.298], [4.841, 7.296, -14.151], [7.244, 7.305, -14.084], [3.291, 1.576, -14.116], [3.087, 5.54, -14.153], [3.17, 9.123, -14.058], [7.19, 11.474, -13.982], [0.667, 5.353, -14.012], [4.655, 3.619, -13.958], [4.855, 11.102, -13.72], [1.757, 11.147, -13.245], [1.349, 8.024, -12.765], [6.636, 2.013, -12.452], [2.238, 2.596, -12.102], [6.321, 8.296, -12.032], [0.179, 3.98, -11.985], [3.835, 4.417, -11.924], [-0.033, 10.158, -11.902], [4.294, 9.727, -11.864], [1.913, 7.163, -10.303], [5.967, 1.449, -10.112], [6.137, 7.033, -9.976], [2.046, 1.379, -9.963], [0.055, 5.558, -10.014], [4.0, 5.862, -10.005], [4.01, 11.278, -9.94], [7.999, 11.426, -9.826], [1.978, 8.444, -8.124], [6.003, 2.866, -8.065], [2.058, 2.841, -8.007], [6.043, 8.48, -8.008], [4.012, 4.313, -8.062], [0.029, 4.194, -8.003], [4.012, 9.836, -7.99], [0.0, 9.883, -7.969], [8.029, 0.0, -6.022], [6.022, 7.089, -6.022], [8.029, 5.667, -6.022], [6.022, 1.422, -6.022], [4.015, 0.0, -6.022], [2.007, 7.089, -6.022], [4.015, 5.667, -6.022], [2.007, 1.422, -6.022], [6.022, 8.5, -4.015], [6.022, 2.833, -4.015], [2.007, 8.5, -4.015], [2.007, 2.833, -4.015], [8.029, 9.911, -4.015], [8.029, 4.245, -4.015], [4.015, 9.911, -4.015], [4.015, 4.245, -4.015], [8.029, 0.0, -2.007], [6.022, 7.089, -2.007], [8.029, 5.667, -2.007], [6.022, 1.422, -2.007], [4.015, 0.0, -2.007], [2.007, 7.089, -2.007], [4.015, 5.667, -2.007], [2.007, 1.422, -2.007], [6.022, 8.5, 0.0], [6.022, 2.833, 0.0], [2.007, 8.5, 0.0], [2.007, 2.833, 0.0], [8.029, 9.911, 0.0], [8.029, 4.245, 0.0], [4.015, 9.911, 0.0], [4.015, 4.245, 0.0], [8.029, 0.0, 2.007], [6.022, 7.089, 2.007], [8.029, 5.667, 2.007], [6.022, 1.422, 2.007], [4.015, 0.0, 2.007], [2.007, 7.089, 2.007], [4.015, 5.667, 2.007], [2.007, 1.422, 2.007], [6.022, 8.5, 4.015], [6.022, 2.833, 4.015], [2.007, 8.5, 4.015], [2.007, 2.833, 4.015], [8.029, 9.911, 4.015], [8.029, 4.245, 4.015], [4.015, 9.911, 4.015], [4.015, 4.245, 4.015], [8.029, 0.0, 6.022], [6.022, 7.089, 6.022], [8.029, 5.667, 6.022], [6.022, 1.422, 6.022], [4.015, 0.0, 6.022], [2.007, 7.089, 6.022], [4.015, 5.667, 6.022], [2.007, 1.422, 6.022], [0.037, 4.163, 7.965], [3.966, 4.181, 7.97], [4.04, 9.906, 8.019], [8.017, 9.946, 8.027], [1.998, 8.561, 8.015], [6.013, 2.851, 8.033], [6.04, 8.5, 8.041], [2.011, 2.713, 8.124], [0.012, 5.667, 9.838], [3.942, 5.677, 9.869], [4.075, 11.404, 9.943], [7.939, 11.373, 10.032], [5.986, 6.99, 9.981], [1.97, 7.16, 10.025], [6.027, 1.59, 10.126], [2.009, 1.355, 10.248], [7.267, 9.837, 11.856], [3.833, 4.373, 11.938], [4.83, 10.36, 12.111], [0.199, 4.698, 12.117], [6.233, 7.488, 12.388], [1.974, 7.62, 12.475], [5.852, 2.38, 12.542], [2.471, 2.258, 12.634], [5.975, 4.802, 13.18], [4.102, 8.362, 13.536], [2.615, 10.424, 13.677], [0.282, 2.795, 13.674], [0.17, 6.621, 13.73], [4.248, 0.84, 13.748], [3.716, 5.92, 13.746], [0.318, 10.627, 13.838], [7.515, 8.523, 15.199], [7.461, 0.974, 15.266], [1.983, 4.929, 15.257], [5.879, 2.787, 15.268], [5.918, 10.281, 15.275], [1.886, 8.669, 15.327], [5.8, 6.647, 15.296], [1.893, 1.114, 15.322], [7.505, 4.71, 15.316], [4.304, 4.766, 15.974], [4.256, 8.623, 16.06], [4.208, 1.121, 16.121], [2.15, 6.727, 16.804], [2.133, 10.521, 16.826], [2.168, 2.995, 16.768], [6.881, 6.593, 17.476], [6.882, 10.34, 17.473], [6.909, 2.797, 17.49], [4.45, 6.843, 17.715], [4.462, 10.652, 17.697], [4.488, 3.088, 17.722], [0.403, 8.383, 17.694], [0.39, 0.808, 17.701], [0.414, 4.619, 17.666], [2.08, 6.488, 19.224], [2.078, 10.262, 19.243], [2.078, 2.728, 19.204], [6.086, 8.768, 19.278], [6.095, 1.216, 19.281], [6.103, 4.992, 19.268], [3.676, 8.488, 19.415], [3.669, 0.949, 19.396], [3.682, 4.724, 19.405], [0.393, 8.66, 20.124], [0.408, 1.113, 20.132], [0.404, 4.878, 20.122], [6.354, 6.763, 20.856], [6.359, 10.554, 20.841], [6.369, 3.014, 20.827], [3.055, 6.589, 21.533], [3.054, 10.352, 21.544], [3.076, 2.813, 21.521], [0.654, 6.877, 21.699], [0.656, 10.672, 21.716], [0.68, 3.108, 21.702], [4.644, 8.363, 21.732], [4.626, 0.796, 21.692], [4.627, 4.621, 21.707], [6.316, 6.495, 23.291], [6.368, 10.302, 23.266], [6.306, 2.737, 23.192], [2.282, 8.734, 23.283], [2.275, 1.199, 23.279], [2.273, 4.978, 23.3], [7.883, 8.471, 23.45], [7.878, 0.998, 23.583], [7.833, 4.606, 23.618], [4.639, 8.558, 24.146], [4.674, 1.018, 24.098], [4.675, 4.793, 24.144]]}, "structure_relaxed_in_r2scan": {"lattice_angstrom": [[8.029, 0.0, 0.0], [0.0, 11.333, 0.0], [-0.488, -2.531, 41.4]], "species": ["Si", "Si", "Si", "Pt", "Si", "Si", "Pt", "Pt", "Pt", "Pt", "Pt", "Pt", "Si", "Pt", "Pt", "Pt", "Pt", "Pt", "Si", "Si", "Si", "Al", "Al", "Al", "Al", "Al", "As", "As", "As", "As", "As", "As", "As", "As", "Ga", "Ga", "Ga", "Ga", "Al", "Al", "Al", "Al", "As", "As", "As", "As", "Ga", "As", "Ga", "As", "Ga", "As", "Ga", "As", "Al", "Al", "Al", "Al", "As", "As", "As", "As", "Ga", "As", "Ga", "As", "Ga", "As", "Ga", "As", "Al", "Al", "Al", "Al", "As", "As", "As", "As", "Ga", "As", "Ga", "As", "Ga", "As", "Ga", "As", "Al", "Al", "Al", "Al", "As", "As", "As", "As", "Ga", "As", "Ga", "As", "Ga", "As", "Ga", "As", "As", "As", "As", "As", "Al", "Al", "Al", "Al", "Ga", "Ga", "Ga", "Ga", "As", "As", "As", "As", "As", "As", "As", "As", "Al", "Al", "Al", "Al", "Pt", "Pt", "Si", "Pt", "Pt", "Pt", "Si", "Pt", "Si", "Si", "Pt", "Pt", "Pt", "Pt", "Pt", "Pt", "Si", "Si", "Si", "Si", "Si", "Si", "Si", "Si", "Si", "Si", "Pt", "Pt", "Pt", "Pt", "Pt", "Pt", "Pt", "Pt", "Pt", "Pt", "Pt", "Pt", "Si", "Si", "Si", "Si", "Si", "Si", "Si", "Si", "Si", "Si", "Si", "Si", "Pt", "Pt", "Pt", "Pt", "Pt", "Pt", "Pt", "Pt", "Pt", "Pt", "Pt", "Pt", "Si", "Si", "Si", "Si", "Si", "Si"], "cartesian_positions_angstrom": [[3.086, 5.525, -16.512], [3.052, 1.749, -16.52], [3.096, 9.279, -16.479], [5.451, 1.64, -15.847], [7.903, 9.205, -15.704], [7.97, 1.697, -15.774], [5.376, 5.397, -15.729], [1.411, 7.344, -15.731], [1.421, 11.047, -15.7], [1.425, 3.572, -15.648], [5.512, 9.304, -15.666], [6.964, 3.413, -14.294], [4.904, 7.232, -14.164], [7.245, 7.282, -14.129], [3.252, 1.57, -14.144], [2.97, 5.652, -14.085], [3.193, 8.963, -14.102], [7.165, 11.613, -13.947], [0.516, 5.259, -14.012], [4.625, 3.59, -13.972], [4.866, 11.134, -13.824], [1.916, 10.992, -13.246], [1.488, 7.625, -12.889], [6.634, 2.03, -12.286], [2.256, 2.607, -12.11], [6.447, 8.351, -12.069], [0.169, 3.95, -11.941], [3.812, 4.476, -11.958], [-0.002, 10.276, -11.964], [4.361, 9.758, -11.957], [1.909, 7.179, -10.292], [5.933, 1.438, -10.021], [6.159, 7.073, -10.005], [2.064, 1.404, -9.958], [0.059, 5.563, -10.004], [4.017, 5.897, -10.022], [3.992, 11.242, -9.974], [8.01, 11.457, -9.857], [1.967, 8.456, -8.118], [5.993, 2.889, -8.034], [2.072, 2.855, -8.004], [6.054, 8.489, -8.017], [4.017, 4.347, -8.068], [0.031, 4.202, -7.994], [4.007, 9.832, -7.998], [0.004, 9.914, -7.989], [8.029, 0.0, -6.022], [6.022, 7.089, -6.022], [8.029, 5.667, -6.022], [6.022, 1.422, -6.022], [4.015, 0.0, -6.022], [2.007, 7.089, -6.022], [4.015, 5.667, -6.022], [2.007, 1.422, -6.022], [6.022, 8.5, -4.015], [6.022, 2.833, -4.015], [2.007, 8.5, -4.015], [2.007, 2.833, -4.015], [8.029, 9.911, -4.015], [8.029, 4.245, -4.015], [4.015, 9.911, -4.015], [4.015, 4.245, -4.015], [8.029, 0.0, -2.007], [6.022, 7.089, -2.007], [8.029, 5.667, -2.007], [6.022, 1.422, -2.007], [4.015, 0.0, -2.007], [2.007, 7.089, -2.007], [4.015, 5.667, -2.007], [2.007, 1.422, -2.007], [6.022, 8.5, 0.0], [6.022, 2.833, 0.0], [2.007, 8.5, 0.0], [2.007, 2.833, 0.0], [8.029, 9.911, 0.0], [8.029, 4.245, 0.0], [4.015, 9.911, 0.0], [4.015, 4.245, 0.0], [8.029, 0.0, 2.007], [6.022, 7.089, 2.007], [8.029, 5.667, 2.007], [6.022, 1.422, 2.007], [4.015, 0.0, 2.007], [2.007, 7.089, 2.007], [4.015, 5.667, 2.007], [2.007, 1.422, 2.007], [6.022, 8.5, 4.015], [6.022, 2.833, 4.015], [2.007, 8.5, 4.015], [2.007, 2.833, 4.015], [8.029, 9.911, 4.015], [8.029, 4.245, 4.015], [4.015, 9.911, 4.015], [4.015, 4.245, 4.015], [8.029, 0.0, 6.022], [6.022, 7.089, 6.022], [8.029, 5.667, 6.022], [6.022, 1.422, 6.022], [4.015, 0.0, 6.022], [2.007, 7.089, 6.022], [4.015, 5.667, 6.022], [2.007, 1.422, 6.022], [0.031, 4.168, 7.967], [3.96, 4.186, 7.965], [4.036, 9.91, 8.015], [8.002, 9.945, 8.017], [1.99, 8.566, 8.008], [6.006, 2.852, 8.037], [6.029, 8.486, 8.056], [2.005, 2.717, 8.12], [0.001, 5.665, 9.847], [3.919, 5.66, 9.875], [4.062, 11.394, 9.947], [7.925, 11.38, 10.013], [5.964, 6.974, 10.006], [1.956, 7.157, 9.999], [6.013, 1.594, 10.135], [1.993, 1.354, 10.232], [7.223, 9.845, 11.821], [3.694, 4.36, 11.942], [4.804, 10.345, 12.113], [0.029, 4.69, 12.147], [6.226, 7.521, 12.408], [1.985, 7.546, 12.458], [5.854, 2.342, 12.573], [2.416, 2.236, 12.617], [5.806, 4.785, 13.228], [4.073, 8.341, 13.579], [2.569, 10.416, 13.701], [0.242, 2.751, 13.685], [0.134, 6.64, 13.714], [4.186, 0.819, 13.731], [3.63, 5.875, 13.768], [0.289, 10.608, 13.82], [7.504, 8.547, 15.163], [7.472, 0.954, 15.284], [1.953, 4.975, 15.349], [5.903, 2.743, 15.268], [5.932, 10.298, 15.332], [1.86, 8.702, 15.368], [5.84, 6.588, 15.33], [1.89, 1.108, 15.355], [7.514, 4.677, 15.28], [4.235, 4.895, 16.129], [4.247, 8.655, 16.063], [4.222, 1.131, 16.109], [2.119, 6.775, 16.858], [2.133, 10.542, 16.866], [2.149, 3.001, 16.787], [6.9, 6.609, 17.512], [6.885, 10.362, 17.522], [6.9, 2.838, 17.494], [4.474, 6.906, 17.718], [4.466, 10.68, 17.711], [4.502, 3.103, 17.71], [0.413, 8.407, 17.752], [0.389, 0.863, 17.72], [0.404, 4.645, 17.722], [2.126, 6.502, 19.252], [2.102, 10.305, 19.268], [2.111, 2.756, 19.219], [6.081, 8.81, 19.308], [6.102, 1.234, 19.301], [6.104, 5.013, 19.293], [3.68, 8.513, 19.441], [3.683, 0.959, 19.421], [3.698, 4.719, 19.436], [0.409, 8.677, 20.15], [0.427, 1.124, 20.135], [0.422, 4.89, 20.145], [6.374, 6.808, 20.86], [6.384, 10.599, 20.86], [6.37, 3.035, 20.854], [3.088, 6.621, 21.576], [3.09, 10.4, 21.578], [3.1, 2.842, 21.568], [0.692, 6.861, 21.7], [0.694, 10.662, 21.705], [0.709, 3.082, 21.699], [4.669, 8.422, 21.743], [4.66, 0.862, 21.718], [4.652, 4.659, 21.735], [6.361, 6.537, 23.261], [6.448, 10.349, 23.27], [6.353, 2.795, 23.212], [2.328, 8.712, 23.284], [2.319, 1.179, 23.298], [2.356, 4.944, 23.332], [7.938, 8.467, 23.473], [7.93, 1.052, 23.589], [7.892, 4.662, 23.577], [4.688, 8.55, 24.144], [4.724, 1.028, 24.122], [4.793, 4.761, 24.176]]}}], "notes_on_the_results": {"notes": ["the search could add or remove atoms at the chemical potentials given, as if from a reservoir, and the interface energy includes what that gained; had the two crystals been their only source, with pure elements left over or the alloy's proportions shifted, the same cells would give 1.30 J/m², or less if those elements reacted in turn"]}, "run_times": ["structure search with the learned potential PET-MAD, 3 runs (89 to 194 atoms): 467 to 1,023 s each on 16 vCPUs (AMD EPYC).", "r²SCAN relaxation in our DFT code, 3 runs (89 to 194 atoms): 92 to 650 s each on 16 vCPUs (AMD EPYC, Intel Xeon).", "r²SCAN single point in our DFT code (89 atoms): 241 s on 16 vCPUs (AMD EPYC).", "r²SCAN single point in our DFT code (146 atoms): 189 s on 16 vCPUs (AMD EPYC).", "r²SCAN single point in our DFT code (194 atoms): 135 s on 60 vCPUs (AMD EPYC)."]}